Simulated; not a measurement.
{"formula": "AgGa11Sn", "space_group": "C2/m", "property": "Bader charges", "method": {"name": "r²SCAN, with Bader's analysis of the density", "program": "our DFT code", "known_error": "In our tests on over 100 crystals, our DFT code's and VASP's mean charges of an element differed by 0.01 e in the median, and by about 0.3 e at most, in perchlorates, where our DFT code's match a calculation with all the electrons."}, "notes": ["Sites are numbered by element in the order of the structure's list, and are given only where an element's atoms differ by 0.05 e or more.", "A Bader charge is not an oxidation state: in a salt it's usually smaller, and in an alloy it also counts how the atoms share the space.", "Our own script averages the atoms' charges, and gives any maximum of the density on a bond between two like atoms of a non-metal or metalloid to those atoms.", "Electrons between the atoms, as in an electride, count as an atom's unless the density has a maximum there.", "The values leave out spin–orbit coupling.", "The remaining notes are on the crystal's structure and ground state.", "r²SCAN puts grey tin, the reference for Sn, about 0.1 eV per atom too far below white tin, the metal (against the real difference in Mehl et al., arXiv:2010.07168). So a metal's formation energy can be about 0.1 eV too high for each Sn atom, as our fit to measured intermetallics also finds, with a wide scatter. That changes its energy above the hull only where elemental Sn is a competing phase."], "values": {"mean_charges_e": {"Ag": -0.32, "Ga": 0.02, "Sn": 0.09}, "charges_of_unlike_sites_e": {"Ga1": 0.07, "Ga2": 0.02, "Ga3": 0.0, "Ga4": 0.04}, "mean_basin_volumes_Å3": {"Ag": 19.9, "Ga": 18.7, "Sn": 26.9}}, "structure": {"cell": {"a": 5.176, "b": 16.136, "c": 6.144, "beta": 100.24}, "sites": [["Ag", "2a", 0, 0, 0], ["Ga", "2b", 0, 0.5, 0], ["Ga", "4f", 0.25, 0.25, 0.5], ["Ga", "8j", 0.1535, 0.1075, 0.6983], ["Ga", "8j", 0.208, 0.3292, 0.8813], ["Sn", "2d", 0, 0.5, 0.5]], "relaxed_in": "r²SCAN", "starting_structure": "a calculated one from the Alexandria database"}, "ground_state": {"method": "r²SCAN", "program": "our DFT code", "energy_above_hull_meV_per_atom": 175, "magnetic_order": "none"}, "run_times": {"this_property": ["Our DFT code, r²SCAN single point with Bader charges (13 atoms, 384 k-points): 32 s on 16 vCPUs (Intel Xeon)."]}}